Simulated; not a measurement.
{"formula": "Tl4Ru2OCl10", "space_group": "I4/mmm", "property": "band gap", "method": {"name": "HSE06, without phonons or spin–orbit coupling", "program": "dft", "known_error": "In our one test on a magnet of a 4d or 5d metal HSE06's gap was about 2 eV wider than the measured one, and in 44 magnetic insulators of 3d metals it missed by 0.7 eV on average."}, "notes": ["Whether the gap is direct is judged in the zone of the magnetic cell, which is twice as large as the crystal's primitive cell and folds its bands.", "Spin–orbit coupling, which is left out, may narrow this gap.", "In our tests on 202 insulators with thallium, it took 0.15 eV off the gap in the median, and up to 1.0.", "An atomic sphere holds only a third to three quarters of a 4d or 5d ion's spin.", "The remaining notes are on the crystal's structure and ground state.", "The magnetic orders were compared without spin–orbit coupling, which is strong on Ru, and can change which is lowest.", "r²SCAN+rVV10 can choose the wrong magnetic order, or give one to a crystal that really has none."], "caution": "The crystal's structure or ground state is in some doubt; see the notes after the results.", "structure": {"cell": {"a": 7.131, "c": 16.919}, "sites": [["Tl", "4c", 0, 0.5, 0], ["Tl", "4d", 0, 0.5, 0.25], ["Ru", "4e", 0, 0, 0.1081], ["O", "2a", 0, 0, 0], ["Cl", "4e", 0, 0, 0.2451], ["Cl", "16m", 0.2351, 0.2351, 0.1156]], "relaxed_in": "r²SCAN+rVV10", "starting_structure": "a guess, made by putting other elements into another crystal's structure, and relaxing or resizing it with learned potentials"}, "values": {"band_gap_eV": 1.47, "gap_type": "direct", "least_direct_gap_eV": 1.47, "band_gap_with_spin_orbit_eV": null, "sizes_of_the_largest_moments_within_atomic_spheres_μB": {"Ru": 0.92}}, "ground_state": {"method": "r²SCAN+rVV10", "program": "dft", "energy_above_hull_meV_per_atom": 0, "band_gap_eV": 0.42, "band_gap_with_spin_orbit_eV": 0.36, "magnetic_order": "antiferromagnetic"}, "notes_on_the_results": {"notes": ["HSE06 with spin–orbit coupling isn't set up here for magnets. The change that the coupling makes in r²SCAN+rVV10 would leave a gap of 1.41 eV, but what it does to this partly filled shell there needn't hold in HSE06.", "The remaining notes are on the crystal's structure and ground state.", "The ground state's band edges weren't searched for again with spin–orbit coupling, so its gap with that may be too wide."]}, "run_times": {"this_property": ["HSE06 single point with band energies (34 atoms, 8 k-points, bands at 3 k-points, spin-polarised): 67 s on 32 vCPUs (Intel Xeon)."]}}